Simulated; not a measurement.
{"formula": "Cs2Cd(SeO3)2", "space_group": "R-3m", "property": "Seebeck coefficient against doping and temperature", "of": {"carriers": "holes"}, "method": {"name": "Boltzmann equation at a constant relaxation time, on HSE06's bands with spin–orbit coupling", "program": "The DFT code and BoltzTraP2 26.3.1", "known_error": "In our only tests with gaps over 1 eV in r²SCAN, on three oxides and TiCoSb, whose gaps reach 2.2 eV, it fell short of all 14 measured coefficients, typically by a third. Our tests had bands that were fitted to HSE06's levels at fewer k-points."}, "notes": ["Each mass is that of one parabolic band with as many holes and the same conductivity or Seebeck coefficient.", "The values without an axis are for grains of all orientations side by side.", "While one sign of carrier conducts, the coefficient depends on how the relaxation time changes with energy, and not on its length. The second set of values has scattering in proportion to the density of states, which in doped crystals missed measurements by more, nearly always falling short, and sometimes had the wrong sign.", "Doping only moves the Fermi level in the static crystal's bands, which is crude at 10²¹ per cm³. Phonon drag and polarons are left out, and whether the crystal can be so doped or so heated isn't calculated.", "The remaining notes are on the crystal's structure and ground state.", "The gap in r²SCAN is typically 20 to 30% too narrow, by our tests."], "caution": "Some of these results are doubtful; see the notes after them.", "structure": {"cell": {"a": 5.837, "c": 20.978}, "sites": [["Cs", "6c", 0, 0, 0.1993], ["Cd", "3a", 0, 0, 0], ["Se", "6c", 0, 0, 0.3694], ["O", "18h", 0.1527, 0.8473, 0.5962]], "relaxed_in": "r²SCAN", "starting_structure": "a measured one from the Crystallography Open Database"}, "values": {"net_doping_per_cm3": [1e+18, 1e+19, 1e+20, 1e+21], "seebeck_coefficient_microvolt_per_K": {"300 K": [825, 627, 429, 232], "600 K": [862, 664, 465, 265], "900 K": [875, 676, 478, 277]}, "seebeck_coefficient_with_scattering_by_density_of_states_microvolt_per_K": {"300 K": [808, 610, 413, 229], "600 K": [900, 701, 503, 307], "900 K": [925, 727, 528, 330]}, "seebeck_coefficient_by_axis_microvolt_per_K": {"a": {"300 K": [876, 678, 479, 276], "600 K": [889, 690, 492, 290], "900 K": [897, 698, 500, 299]}, "c": {"300 K": [803, 605, 407, 210], "600 K": [844, 645, 447, 247], "900 K": [856, 658, 459, 258]}}, "conductivity_over_relaxation_time_1e18_per_ohm_m_s": {"300 K": [0.0045, 0.045, 0.44, 4.2], "600 K": [0.0034, 0.034, 0.34, 3.3], "900 K": [0.0029, 0.029, 0.29, 2.8]}, "conductivity_over_relaxation_time_by_axis_1e18_per_ohm_m_s": {"a": {"300 K": [0.002, 0.02, 0.2, 2.1], "600 K": [0.0021, 0.021, 0.21, 2.1], "900 K": [0.002, 0.02, 0.2, 2.0]}, "c": {"300 K": [0.0093, 0.093, 0.92, 8.5], "600 K": [0.0061, 0.061, 0.6, 5.7], "900 K": [0.0047, 0.047, 0.46, 4.5]}}, "fermi_level_below_the_valence_band_top_eV": {"300 K": [-0.19, -0.13, -0.07, -0.01], "600 K": [-0.43, -0.31, -0.19, -0.07], "900 K": [-0.68, -0.5, -0.32, -0.13]}, "conductivity_mass_in_electron_masses": {"300 K": [6.3, 6.3, 6.4, 6.7], "600 K": [8.2, 8.2, 8.2, 8.5], "900 K": [9.8, 9.8, 9.8, 10]}, "seebeck_mass_in_electron_masses": {"300 K": [13, 13, 13, 13], "600 K": [8.7, 8.7, 8.7, 8.3], "900 K": [6.4, 6.4, 6.4, 6.1]}, "highest_power_factor_over_relaxation_time_1e10_W_per_m_K2_s": {"300 K": 23, "600 K": 23, "900 K": 21}, "doping_at_that_power_factor_per_cm3": {"300 K": 1e+21, "600 K": 1e+21, "900 K": 1e+21}, "seebeck_coefficient_at_that_power_factor_microvolt_per_K": {"300 K": 232, "600 K": 265, "900 K": 277}, "gap_of_these_bands_eV": 5.31}, "ground_state": {"method": "r²SCAN", "program": "dft", "energy_above_hull_meV_per_atom": 0, "magnetic_order": "none"}, "notes_on_the_results": {"notes": ["The holes are so heavy that they may hop rather than move in bands, which the calculation assumes.", "HSE06's levels were calculated at every k-point. A rough fit to them, from r²SCAN's bands, served only to choose the first of those k-points.", "The bands have a gap of 5.31 eV, against a gap of 4.36 eV in r²SCAN with spin–orbit coupling.", "Within 0.3 eV of their top, the valence bands have maxima at the zone-boundary point k = (0, 0, 1.5) (one valley) and at the zone-boundary point k = (0, 0.5, 1) (one valley, 0.04 eV lower). Here k is in the reciprocal axes of the conventional cell. Valleys with a barrier of under 15 meV between them count as one. Where two bands cross, the interpolation can make the crossing look like a valley.", "The sums count the calculated bands' states within 1.2 eV of the band edges, with BoltzTraP2's limit on the Fermi function's argument (fd._FD_XMAX) set to 60. For the second set, our script finds the mean squared velocity at each energy in bins of 0.005 meV, on up to eight randomly shifted k-meshes.", "BoltzTraP2 interpolated the bands from 75 k-points that symmetry leaves distinct, and misses further points near the edges by about 1 meV. As a check, the sums were repeated with those further points in the interpolation, with other random shifts. That changes the given tables of Seebeck coefficients and conductivities by 1% or less, with a coefficient's size taken as at least 86 μV/K and at most 500.", "The highest power factor is sought among the dopings of 10¹⁷ to 10²¹ per cm³ that give the coefficient the carriers' own sign, and leave the Fermi level within 0.5 eV of the gap. At 300, 600 and 900 K it is still rising at one of those limits."]}, "run_times": {"this_property": ["r²SCAN+SOC single point with band energies, 5 runs (11 atoms, 4×4×4 k-mesh): from 7 s (bands at 5 k-points) to 34 s (bands at 104 k-points) on 16 vCPUs (AMD EPYC), summing to 69 s.", "Gaussian-process model of a hybrid's correction to the bands, 4 runs: 1 s each on 4 vCPUs (Intel Xeon), summing to 4 s.", "HSE06+SOC single point with band energies, 3 runs (11 atoms, 25 k-points, light settings): from 73 s (bands at 12 k-points) to 3.0 min (bands at 18 k-points) on 16 vCPUs (AMD EPYC), summing to 5.8 min.", "HSE06+SOC single point with band energies (11 atoms, 25 k-points, bands at 122 k-points, light settings): 13 min on 16 vCPUs (Intel Xeon).", "BoltzTraP2, band interpolation and Boltzmann transport, 2 runs (11 atoms, 12 bands): 12 s (75 irreducible k-points) and 13 s (111 irreducible k-points) on 4 vCPUs (AMD EPYC).", "BoltzTraP2, band interpolation and search for valleys (11 atoms, 12 bands, 75 irreducible k-points): 1 s on 4 vCPUs (AMD EPYC).", "Together these used 5.2 vCPU-hours."]}}